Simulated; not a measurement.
{"formula": "Sr4SeS3", "space_group": "C2/m", "property": "point defect", "of": {"defect": "N on S's site", "site": ["S", "4i", 0.2514, 0, 0.7491]}, "method": {"name": "HSE06 supercell at one k-point, with the atoms held where r²SCAN+rVV10 left them after a search in PBEsol, and corrected for its size", "program": "VASP 6.6.1, with our DFT code for the band gap and the permittivities, and pydefect 0.10.1 for the correction"}, "notes": ["The remaining notes are on the crystal's structure and ground state.", "The gap in r²SCAN+rVV10 is typically 20 to 30% too narrow, by our tests."], "caution": "Some of these results are doubtful; see the notes after them.", "values": {"host_band_gap_eV": 3.27, "stable_charges": [2, 0, -1], "further_charges_may_be_stable": true, "transition_levels": [{"charges": "+2/0", "above_valence_band_eV": 0.8, "below_conduction_band_eV": 2.48}, {"charges": "0/-1", "above_valence_band_eV": 1.7, "below_conduction_band_eV": 1.57}]}, "structure": {"cell": {"a": 14.241, "b": 4.293, "c": 7.44, "beta": 100.04}, "sites": [["Sr", "4i", 0.1255, 0, 0.3804], ["Sr", "4i", 0.3714, 0, 0.129], ["Se", "2a", 0, 0, 0], ["S", "2d", 0, 0.5, 0.5], ["S", "4i", 0.2514, 0, 0.7491]], "relaxed_in": "r²SCAN+rVV10", "starting_structure": "a calculated one from the Materials Project"}, "ground_state": {"method": "r²SCAN+rVV10", "program": "our DFT code", "energy_above_hull_meV_per_atom": 5, "magnetic_order": "none"}, "notes_on_the_results": {"notes": ["Charges from +3 to −1 were calculated, in a supercell of 48 atoms whose images lie 11.4 Å apart. There, at one mean-value k-point, away from Γ, VASP relaxed 20 defect structures with PBEsol, and then, with r²SCAN+rVV10, the best at each charge that the defect held. A relaxation stops, often at its first step in the second functional, once it is predicted to gain under 4 meV more in the first or 8 meV in the second, and that gain is counted. One that runs out of steps may have up to 50 meV left. The size correction (after Kumagai and Oba) uses a static permittivity of 10.3. Of two sites it is on the one that is lowest at a charge of −1, by 0.05 eV in PBEsol. Its other charges were started only there, and on another site its levels may differ.", "VASP then ran HSE06 on five of the defect's structures and on the perfect cell, with the atoms held. Those are the states that were stable in r²SCAN or might become so, and the hybrid hasn't tested any other charge. The valence-band top is the perfect cell's highest level, moved by r²SCAN's step from its k-point to the true top, and the gap of 3.3 eV is HSE06's by our DFT code.", "As the Fermi level rises through the gap, the defect's charge goes from +2 to 0, then −1. (+2/0) lies 0.80 eV above the valence-band top and 2.48 eV below the conduction-band bottom. It takes more than one electron at once, but there the charge +1 lies 0.10 eV higher, so near that a negative U isn't shown. (0/−1) lies 1.70 eV above the valence-band top and 1.57 eV below the conduction-band bottom.", "Counting from the valence-band top, the study from r²SCAN+rVV10's energies, in the same gap, has (+2/0) at 0.58 eV; (0/−1) at 1.62 eV.", "At a charge of −1, it has 6 Sr at 2.72 to 2.77 Å, where S had 6 Sr at 3.00 to 3.04 Å. At a charge of 0, with one unpaired electron and 94% of the atoms' spin on one N, it has 6 Sr at 2.84 to 2.92 Å, where S had 6 Sr at 3.00 to 3.04 Å. At a charge of +2, with one unpaired electron and 76% of the atoms' spin on one N, it has 1 S at 1.67 Å and 2 Sr at 2.45 Å, where S had 6 Sr at 3.00 to 3.04 Å (of which 4 Sr are now 3.82 to 5.27 Å away), and lies 2.5 Å off the site.", "At a charge of +3, HSE06 leaves a force of 1.3 eV/Å, net of any in the perfect cell, on an atom of a localised state that misses being stable by 0.34 eV, so that state might gain up to some tenths of an eV by relaxing.", "At a charge of +2 it has moved so far that it is really an interstitial beside a vacancy. Only the nearest neighbours are listed, so longer bonds may be left out.", "HSE06 often makes so wide a gap too narrow, by a few tenths of an eV or, in the widest, by over 2 eV, so levels may lie further from one edge or both than is given, and one just inside the true gap may be missed."], "on_the_method": {"known_error": "Only two deep acceptors' levels were checked, which were 0.06 and 0.13 eV deeper than measured."}}, "run_times": {"this_property": ["Our DFT code, r²SCAN single point, 2 runs (8 atoms): 8 s (48 k-points) and 12 s (200 k-points) on 4 vCPUs (AMD EPYC).", "Our DFT code, r²SCAN single point with band energies, 3 runs (8 atoms, 48 k-points): from 8 s (bands at 15 k-points) to 19 s (bands at 97 k-points) on 4 vCPUs (AMD EPYC), summing to 37 s.", "Our DFT code, HSE06 single point (8 atoms, 48 k-points): 23 s on 16 vCPUs (AMD EPYC).", "Our DFT code, r²SCAN single point with band energies (8 atoms, 80 k-points, bands at 4 k-points): 8 s on 4 vCPUs (AMD EPYC 9R45).", "Our DFT code, r²SCAN DFPT Γ-point phonons, permittivity and Born charges with their ground state (8 atoms, 48 k-points, further k-points of its own for the field's response): 2.2 min on 4 vCPUs (Intel Xeon Platinum 8488C).", "pydefect, finite-size charge corrections, 26 runs: 1 to 3 s each on 4 vCPUs, summing to 47 s.", "Its runs, timed or not, include those on the perfect crystal, and the semilocal search for the defect's structures."]}}